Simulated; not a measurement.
{"formula": "SrY2Se4", "space_group": "Pnma", "property": "relaxed structure and formation energy", "method": {"name": "r²SCAN+rVV10", "program": "dft", "known_error": "On compounds with a large volume per atom in our tests, it missed measured formation enthalpies by 0.06 eV per atom and volumes by 1.7% on average. Its competing phases and elements may have used one too. Put on one zero, their energies agreed within 0.13 meV per atom in nine of ten, but about one magnetic run in fifty ended in another state."}, "notes": ["A learned potential took the relaxation's first steps, and DFT finished it. No distortion of lower symmetry was looked for, except any that an order of spins or orbitals brings, so the crystal may be unstable against one.", "The hull is built from a list of measured and predicted phases of these elements, in the same method. Most of those were relaxed by a learned potential and then loosely by DFT, which in a few left the potential's cell as it was.", "In our tests the cohesive energies of 22 transition metals missed by 0.4 eV per atom on average, and a compound carries its elements' errors in proportion.", "A label such as Y1 counts that element's sites, in the structure's order.", "The formation energy is relative to fcc Sr (ferromagnetic in r²SCAN+rVV10, unlike the real metal; the moments lower that metal by about 8 meV per Sr atom), hcp Y (ferromagnetic in r²SCAN+rVV10, unlike the real metal; the moments lower that metal by about 40 meV per Y atom) and trigonal Se.", "The gap in r²SCAN+rVV10 is typically 20 to 30% too narrow, by our tests."], "values": {"formation_energy_eV_per_atom": -2.282, "energy_above_hull_meV_per_atom": 0, "cohesive_energy_eV_per_atom": 5.34, "band_gap_eV": 1.78, "gap_is_direct": true, "least_direct_gap_eV": 1.78, "density_g_per_cm3": 5.01, "volume_Å3_per_atom": 27.51, "magnetic_order": "none", "dimensions_of_bonding": 3, "is_polar": false, "nearest_neighbours_Å": {"Y–Se": 2.8, "Sr–Se": 3.19}, "neighbours": {"Sr": "8 Se at 3.19 to 3.43 Å", "Y1 and Y2": "6 Se at 2.80 to 2.88 Å [YSe₆ octahedron, angles 83 to 105°]", "Se1, Se2 and Se3": "3 Y at 2.83 to 2.88 Å and 2 Sr at 3.19 to 3.23 Å", "Se4": "3 Y (2 at 2.80 and 1 at 2.82 Å) and 2 Sr at 3.42 and 3.43 Å"}, "lowest_mixture_of_other_formulas": [{"formula": "Y2Se3", "space_group": "Fddd", "share_of_atoms": 0.714, "formation_energy_eV_per_atom": -2.192, "structure_is_from": "the Materials Project"}, {"formula": "SrSe", "space_group": "Fm-3m", "share_of_atoms": 0.286, "formation_energy_eV_per_atom": -2.388, "structure_is_from": "the Materials Project"}], "energy_above_that_mixture_meV_per_atom": -34}, "measured": ["Measured: density 5 g/cm³ (CaFe2O4 type, X-ray density)."], "structure": {"cell": {"a": 12.524, "b": 4.127, "c": 14.901}, "sites": [["Sr", "4c", 0.2409, 0.25, 0.1648], ["Y", "4c", 0.0643, 0.25, 0.3896], ["Y", "4c", 0.0826, 0.25, 0.9017], ["Se", "4c", 0.09, 0.25, 0.5782], ["Se", "4c", 0.2939, 0.25, 0.8265], ["Se", "4c", 0.3692, 0.25, 0.5298], ["Se", "4c", 0.4747, 0.25, 0.2843]], "relaxed_in": "r²SCAN+rVV10", "before_relaxation": {"source": "a calculated one from the Materials Project", "space_group": "Pnma", "cell": {"a": 12.633, "b": 4.14, "c": 14.956}, "sites": [["Sr", "4c", 0.2397, 0.25, 0.1653], ["Y", "4c", 0.0608, 0.25, 0.3887], ["Y", "4c", 0.0848, 0.25, 0.9022], ["Se", "4c", 0.0915, 0.25, 0.5766], ["Se", "4c", 0.2965, 0.25, 0.8281], ["Se", "4c", 0.3717, 0.25, 0.5312], ["Se", "4c", 0.4701, 0.25, 0.2842]]}}, "notes_on_the_results": {"notes": ["Through its 8 Se, Sr shares faces with 2 Sr and 2 Y, edges with 5 Y, and corners with 2 Sr and 8 Y. Through its 6 Se, Y1 shares faces with 2 Sr, edges with 4 Y, and corners with 6 Sr and 4 Y (Y–Se–Y 116 to 132°). Through its 6 Se, Y2 shares edges with 5 Sr and 4 Y, and corners with 2 Sr and 4 Y (Y–Se–Y 116 to 132°).", "Learned potentials relaxed some other structures of this formula and put them higher, and DFT didn't calculate them. The nearest are in space groups I-42d and Fd-3m, and are estimated to lie about 65 and 110 meV per atom higher.", "The relaxed crystal is itself among the listed phases, one from the Materials Project, and the Materials Project or the COD lists a sample in its space group.", "No moments survive from a start with parallel spins.", "The band gap is direct, at Γ."]}, "run_times": {"relaxation_and_ground_state": ["r²SCAN+rVV10 single point, 2 runs (28 atoms): 53 s (12 k-points, spin-polarised) and 80 s (60 k-points) on 4 vCPUs (Intel Xeon).", "r²SCAN+rVV10 relaxation (28 atoms, 12 k-points, 5 steps): 2.7 min on 4 vCPUs (AMD EPYC 7R43).", "r²SCAN+rVV10 single point with band energies, 2 runs (28 atoms, 12 k-points): 42 s (bands at 4 k-points) and 76 s (bands at 45 k-points) on 4 vCPUs (Intel Xeon 6975P-C).", "Together these used 28 vCPU-minutes."]}}